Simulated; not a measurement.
{"formula": "MgPd3Al2", "space_group": "P4/mmm", "property": "surface energy and work function", "of": {"face": "(1 0 0)", "terminations": ["MgAl2, with 3 Pd at 1.52 Å beneath it as cut", "3 Pd, with MgAl2 at 1.52 Å beneath it as cut"]}, "method": {"name": "r²SCAN on a slab", "program": "dft", "known_error": "In our r²SCAN tests, work functions were 0.2 eV too low on average and up to 0.7 (37 faces of 16 crystals), and five elements' mean surface energies within 21% of measurement; compounds' are untested."}, "notes": ["The surface stress is rough: in our test on one face of a metal, it went from 0.8 to 1.9 N/m with the mesh and the thickness.", "The slab's two sides differ, so its energy and stress are their means, and any pair of numbers is in the order of the terminations.", "The slab is bare and stoichiometric. A learned potential (PET-OMat) chose its cut and starting positions, from which r²SCAN relaxed it, with its middle held. A reconstruction may have been missed, and no other thickness was tried."], "values": {"mean_surface_energy_J_per_m2": 1.85, "work_function_eV": [3.55, 4.64], "mean_tensile_surface_stress_averaged_over_directions_N_per_m": 1.5, "outer_atoms_move_out_from_slab_middle_A": [{"Mg": -0.08, "Al": -0.06}, {"Pd": -0.14}]}, "structure": {"cell": {"a": 3.039, "c": 9.612}, "sites": [["Mg", "1a", 0, 0, 0], ["Pd", "1d", 0.5, 0.5, 0.5], ["Pd", "2h", 0.5, 0.5, 0.189], ["Al", "2g", 0, 0, 0.3375]], "relaxed_in": "r²SCAN", "starting_structure": "a calculated one from the Alexandria database", "slab": {"atoms": 30, "thickness_A": 15.2, "surface_cell": {"a": 3.04, "b": 9.61, "gamma": 90.0}}}, "ground_state": {"method": "r²SCAN", "program": "dft", "energy_above_hull_meV_per_atom": 3, "magnetic_order": "none"}, "notes_on_the_results": {"notes": ["The cut breaks 27.4 Pd–Al (2.58 to 2.66 Å), 13.7 Mg–Pd (2.81 Å), 10.3 Pd–Pd (3.04 Å), 6.8 Al–Al (3.04 Å) and 3.4 Mg–Mg (3.04 Å) bonds per nm², for the two new faces together.", "Another cut of this face gives 1.79 J/m².", "Another cut of this face gives 1.76 J/m²."]}, "run_times": {"this_property": ["The learned potential PET-OMat, first guess at the structure, which DFT may not use (6 atoms): 8 s on 4 vCPUs (AMD EPYC).", "The learned potential PET-OMat, screening and relaxations of candidate slabs, 4 runs (at most 112 atoms): from 28 s (1 face) to 2.5 min (13 faces) on 16 vCPUs (AMD EPYC), summing to 4.4 min.", "r²SCAN relaxation in a fixed cell, 6 runs (cell with vacuum): from 22 s (12 atoms, 144 k-points, 4 steps) to 85 s (60 atoms, 24 k-points, 5 steps) on 16 vCPUs (Intel Xeon), summing to 5.5 min.", "r²SCAN single point, 8 runs: from 12 s (12 atoms, 1,134 k-points) to 2.4 min (30 atoms, 108 k-points, cell with vacuum) on 16 vCPUs (Intel Xeon), summing to 7.4 min.", "r²SCAN single point, 4 runs: from 19 s (6 atoms, 2,268 k-points) to 37 s (12 atoms, 324 k-points, cell with vacuum) on 4 vCPUs (Intel Xeon), summing to 2.0 min.", "Together these used 4.7 vCPU-hours.", "These runs were for 6 cuts of its faces together."]}}